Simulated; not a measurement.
{"formula": "Rh2CrSn", "space_group": "I4/mmm", "property": "plasma frequency and Fermi velocity", "method": {"name": "r²SCAN", "program": "The DFT code and BoltzTraP2 26.3.1", "known_error": "In our tests on 28 metals, its plasma frequencies missed the measured ones by 13% in the median and were mostly too high, most of all in the magnets Fe and FeSn, at 1.7 and 2.6 times the measured."}, "notes": ["BoltzTraP2 interpolated the bands from 390 irreducible k-points. The sums over the Fermi surface are at 300 K, without spin–orbit coupling. The plasma frequency is Drude's, unscreened. All electrons are taken to have one mean free path λ, which isn't calculated. Correlations that make electrons heavier are left out.", "These are the figures of the magnetic order that is given, and can change much with that order.", "The remaining notes are on the crystal's structure and ground state.", "r²SCAN can give a metal moments that are too large, or that the real one lacks, and can choose the wrong order."], "structure": {"cell": {"a": 4.108, "c": 7.174}, "sites": [["Rh", "4d", 0, 0.5, 0.25], ["Cr", "2a", 0, 0, 0], ["Sn", "2b", 0, 0, 0.5]], "relaxed_in": "r²SCAN", "starting_structure": "a calculated one from the Materials Project"}, "values": {"plasma_frequency_eV": 2.59, "rms_fermi_velocity_1e5_m_per_s": 2.63, "resistivity_times_mean_free_path_1e-16_ohm_m2": 24.6, "lowest_plasma_frequency_eV": 2.11, "highest_plasma_frequency_eV": 3.36, "resistivity_times_mean_free_path_along_best_axis_1e-16_ohm_m2": 19.9, "resistivity_times_mean_free_path_along_worst_axis_1e-16_ohm_m2": 27.8}, "ground_state": {"method": "r²SCAN", "program": "dft", "energy_above_hull_meV_per_atom": 0, "magnetic_order": "antiferromagnetic"}, "notes_on_the_results": {"notes": ["The plasma frequency is 2.11 eV in the ab plane and 3.36 along c, with a root mean square of 2.59.", "The resistivity times λ is 27.8 × 10⁻¹⁶ Ω m² in the ab plane and 19.9 along c, with a harmonic mean of 24.6."]}, "run_times": {"this_property": ["r²SCAN single point with band energies, 5 runs (8 atoms, 720 k-points, spin-polarised): from 9 s (bands at 72 k-points) to 18 s (bands at 390 k-points) on 16 vCPUs (AMD EPYC), summing to 71 s.", "BoltzTraP2, band interpolation and Boltzmann transport, 3 runs (8 atoms, 14 bands): from 5 s (72 irreducible k-points) to 6 s (390 irreducible k-points) on 4 vCPUs (Intel Xeon), summing to 17 s.", "Together these used 20 vCPU-minutes."]}}